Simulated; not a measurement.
{"material": "Mo(110) on TiSi(210) (FeB structure)", "family": "metal films on ceramics with which they would react", "design": {"metal": "Mo(110)", "substrate": "TiSi(210)"}, "interface": "Mo(110) on TiSi(210) (FeB structure)", "metal_structure": "bcc", "model": "A clean film on a clean face, at 0 K. It is strained to a common cell with at least six of its atoms to a layer, and never to a smaller one or a multiple of that, even where the two lattices match, so it usually meets the face at many different sites. The work of adhesion is the work to part them, or twice the metal's surface energy if that is less. The contact angle follows from it by the Young–Dupré equation.", "method": "r²SCAN+rVV10 with PAW at 450 eV, in the DFT code. The learned potential PET-MAD searched for the face's reconstruction and the film's placing, and DFT relaxed the lowest that it found, with the ceramic's lower half held and the film's outer layers rigid. There is no dipole correction. Each material's crystal and surface energy, and an insulator's band edges, were calculated once beforehand, and aren't among this design's timed runs.", "check_against_measurements": {"summary": "This method failed its check. On 45 pairs that would react, changes in the work of adhesion were 1.3 J/m² from those of liquid drops, mostly read at second hand, where 0.45 was allowed and predicting none gives 0.94. Under half of the large changes had the right sign. The drops' works were divided by 0.78, for temperature. A real drop lies on the products of its reaction, while this film lies on the unreacted crystal. The angle was not scored, and the height and any barrier are unchecked.", "properties": {}}, "work_of_adhesion_J_per_m2": 4.5, "work_to_part_J_per_m2": 4.5, "work_to_part_before_sides_relax_J_per_m2": 4.84, "work_to_part_by_PET_MAD_J_per_m2": 4.06, "given_back_as_sides_relax_J_per_m2": {"film": 0.17, "ceramic": 0.17}, "contact_angle_degrees": 70, "metal_surface_energy_J_per_m2": 3.37, "ceramic_surface_energy_mean_of_both_faces_J_per_m2": 1.82, "first_layer_above_highest_ceramic_atom_angstrom": 1.87, "first_layer_to_nearest_ceramic_atom": {"Mo–Si": {"least_angstrom": 2.43, "mean_angstrom": 2.59, "film_atoms": 7, "film_atoms_near_the_least": 6, "near_means_within_angstrom": 0.35}, "Mo–Ti": {"least_angstrom": 2.58, "mean_angstrom": 2.85, "film_atoms": 7, "film_atoms_near_the_least": 5, "near_means_within_angstrom": 0.35}}, "in_the_top_angstrom_of_a_cell_of_the_bare_face": "4 Si and 4 Ti", "area_angstrom2": 48.5, "film_principal_strains": [0.061, -0.0655], "angle_as_laid_between_film_shortest_in_plane_bond_and_face_shortest_repeat_degrees": 33.1, "k_mesh": [5, 3, 1], "crystals": ["TiSi is indexed in Pnma, with a = 6.490 Å, b = 3.627 Å, c = 4.982 Å, as DFT relaxed it. It started from the Materials Project's entry mp-7092, which PET-MAD relaxed first."], "structure_relaxed_by_PET_MAD": {"cell_angstrom": [[0.0, 4.982, 0.0], [-9.734, 0.0, 0.0], [0.0, 0.0, 27.856]], "elements": ["Si", "Si", "Ti", "Ti", "Ti", "Ti", "Si", "Si", "Si", "Si", "Ti", "Ti", "Ti", "Ti", "Si", "Si", "Si", "Si", "Ti", "Ti", "Ti", "Ti", "Si", "Si", "Si", "Si", "Ti", "Ti", "Ti", "Ti", "Si", "Si", "Mo", "Mo", "Mo", "Mo", "Mo", "Mo", "Mo", "Mo", "Mo", "Mo", "Mo", "Mo", "Mo", "Mo", "Mo", "Mo", "Mo", "Mo", "Mo", "Mo", "Mo", "Mo", "Mo", "Mo", "Mo", "Mo", "Mo", "Mo"], "positions_angstrom": [[-8.055, 0.749, 5.5], [-3.188, 1.74, 5.5], [-5.55, 0.601, 5.908], [-0.683, 1.888, 5.908], [-7.527, 3.137, 6.324], [-2.659, 4.334, 6.324], [-0.09, 4.316, 6.177], [-4.957, 3.154, 6.176], [-1.02, 0.675, 8.049], [-5.888, 1.815, 8.049], [-3.328, 1.853, 8.169], [-8.194, 0.637, 8.169], [-0.454, 3.131, 8.676], [-5.322, 4.342, 8.676], [-2.758, 4.26, 8.822], [-7.625, 3.213, 8.822], [-8.542, 1.756, 10.467], [-3.667, 0.747, 10.481], [-5.984, 1.866, 10.613], [-1.121, 0.628, 10.633], [-3.081, 3.141, 11.177], [-7.959, 4.341, 11.113], [-5.388, 4.276, 11.21], [-0.537, 3.172, 11.221], [-1.448, 1.796, 13.014], [-6.307, 0.709, 12.879], [-8.616, 1.896, 13.083], [-3.789, 0.621, 13.1], [-5.793, 3.087, 13.41], [-0.848, 4.35, 13.398], [-3.219, 3.212, 13.81], [-8.067, 4.406, 13.666], [-9.371, 5.338, 15.697], [-7.982, 3.122, 15.717], [-6.575, 5.993, 15.441], [-12.157, 4.638, 15.769], [-10.784, 2.461, 15.556], [-14.853, 3.939, 15.734], [-13.555, 6.744, 15.764], [-8.676, 6.69, 17.865], [-7.274, 4.562, 17.873], [-5.921, 2.417, 17.893], [-11.432, 6.019, 17.909], [-10.069, 3.85, 17.887], [-14.271, 5.281, 17.915], [-12.824, 3.156, 17.924], [-9.367, 5.284, 20.133], [-7.977, 3.148, 20.133], [-6.586, 5.995, 20.133], [-12.149, 4.572, 20.133], [-10.758, 2.437, 20.133], [-14.93, 3.86, 20.133], [-13.539, 6.707, 20.133], [-8.672, 6.707, 22.356], [-7.281, 4.572, 22.356], [-5.891, 2.437, 22.356], [-11.453, 5.995, 22.356], [-10.063, 3.86, 22.356], [-14.234, 5.284, 22.356], [-12.844, 3.148, 22.356]]}, "structure_relaxed_by_DFT": {"cell_angstrom": [[0.0, 4.982, 0.0], [-9.734, 0.0, 0.0], [0.0, 0.0, 27.856]], "elements": ["Si", "Si", "Ti", "Ti", "Ti", "Ti", "Si", "Si", "Si", "Si", "Ti", "Ti", "Ti", "Ti", "Si", "Si", "Si", "Si", "Ti", "Ti", "Ti", "Ti", "Si", "Si", "Si", "Si", "Ti", "Ti", "Ti", "Ti", "Si", "Si", "Mo", "Mo", "Mo", "Mo", "Mo", "Mo", "Mo", "Mo", "Mo", "Mo", "Mo", "Mo", "Mo", "Mo", "Mo", "Mo", "Mo", "Mo", "Mo", "Mo", "Mo", "Mo", "Mo", "Mo", "Mo", "Mo", "Mo", "Mo"], "positions_angstrom": [[-8.055, 0.749, 5.5], [-3.188, 1.74, 5.5], [-5.55, 0.601, 5.908], [-0.683, 1.888, 5.908], [-7.527, 3.137, 6.324], [-2.659, 4.334, 6.324], [-0.09, 4.316, 6.177], [-4.957, 3.154, 6.176], [-1.02, 0.675, 8.049], [-5.888, 1.815, 8.049], [-3.328, 1.853, 8.169], [-8.194, 0.637, 8.169], [-0.454, 3.131, 8.676], [-5.322, 4.342, 8.676], [-2.758, 4.26, 8.822], [-7.625, 3.213, 8.822], [-8.562, 1.756, 10.457], [-3.683, 0.736, 10.474], [-6.003, 1.866, 10.615], [-1.139, 0.627, 10.635], [-3.108, 3.135, 11.15], [-7.992, 4.341, 11.104], [-5.411, 4.274, 11.211], [-0.561, 3.163, 11.214], [-1.488, 1.779, 12.987], [-6.355, 0.702, 12.857], [-8.66, 1.902, 13.04], [-3.83, 0.618, 13.074], [-5.845, 3.082, 13.386], [-0.885, 4.339, 13.379], [-3.261, 3.214, 13.781], [-8.108, 4.405, 13.65], [-9.4, 5.338, 15.679], [-8.02, 3.11, 15.7], [-6.606, 5.99, 15.423], [-12.164, 4.627, 15.734], [-10.833, 2.456, 15.549], [-14.865, 3.959, 15.708], [-13.569, 6.745, 15.736], [-8.682, 6.703, 17.842], [-7.28, 4.58, 17.846], [-5.929, 2.444, 17.856], [-11.453, 6.024, 17.886], [-10.084, 3.866, 17.871], [-14.271, 5.304, 17.895], [-12.855, 3.175, 17.896], [-9.384, 5.288, 20.1], [-7.994, 3.153, 20.1], [-6.603, 5.999, 20.1], [-12.166, 4.576, 20.1], [-10.775, 2.441, 20.1], [-14.947, 3.864, 20.1], [-13.556, 6.711, 20.1], [-8.689, 6.711, 22.323], [-7.298, 4.576, 22.323], [-5.908, 2.441, 22.323], [-11.47, 5.999, 22.323], [-10.08, 3.864, 22.323], [-14.252, 5.288, 22.323], [-12.861, 3.152, 22.323]]}, "notes_on_the_results": {"warnings": ["The ceramic itself would cleave for less than the work of adhesion, at 3.64 J/m².", "By PET-MAD's energies of known phases, these two would react, by 0.07 eV an atom. This is their contact before any new phase has grown."]}, "run_times": ["search of a film's placings with PET-MAD (60 atoms): 25 s on 16 vCPUs (Intel Xeon).", "r²SCAN+rVV10 relaxation of a slab, 5 runs (28 to 60 atoms): 27 to 200 s each on 16 vCPUs (AMD EPYC, Intel Xeon)."]}